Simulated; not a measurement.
{"formula": "RbTlHgCl4", "space_group": "P2_1/m", "property": "relaxed structure and formation energy", "method": {"name": "r²SCAN+rVV10", "program": "our DFT code"}, "notes": ["The values with spin–orbit coupling rest on a further run, with no atom moved. All the others leave it out. In our tests on six compounds, our DFT code and VASP differed by 0.01 eV per atom on average in the coupling's effect on the formation energy.", "The hull is built from a list of measured and predicted phases of these elements, in the same method. Most of those were relaxed by a learned potential and then loosely by DFT, which in a few left the potential's cell as it was.", "Without spin–orbit coupling, which lowers free atoms of Tl, Pb, Bi and Po, the cohesive energy is too high.", "A label such as Cl1 counts that element's sites, in the structure's order.", "The formation energy is relative to bcc Rb, hcp Tl, solid Hg and Cl₂ molecules.", "Our list of phases has no other structure of this formula, so none was compared.", "Without spin–orbit coupling, the gap in r²SCAN+rVV10 of a halide of Tl or Pb is typically about 10% too narrow."], "caution": "Some of these results are doubtful; see the notes after them.", "structure": {"cell": {"a": 7.234, "b": 7.03, "c": 8.823, "beta": 107.21}, "sites": [["Rb", "2e", 0.267, 0.25, 0.4557], ["Tl", "2e", 0.2872, 0.25, 0.9412], ["Hg", "2e", 0.7852, 0.25, 0.8295], ["Cl", "2e", 0.8845, 0.25, 0.5888], ["Cl", "2e", 0.9247, 0.25, 0.1157], ["Cl", "4f", 0.487, 0.0072, 0.2346]], "relaxed_in": "r²SCAN+rVV10", "before_relaxation": {"source": "a calculated one from the Alexandria database", "space_group": "P2_1/m", "cell": {"a": 7.635, "b": 7.492, "c": 9.125, "beta": 108.12}, "sites": [["Rb", "2e", 0.2473, 0.25, 0.4448], ["Tl", "2e", 0.2929, 0.25, 0.951], ["Hg", "2e", 0.7516, 0.25, 0.8149], ["Cl", "2e", 0.935, 0.25, 0.6284], ["Cl", "2e", 0.9522, 0.25, 0.0904], ["Cl", "4f", 0.4866, 0.0037, 0.2487]]}}, "values": {"formation_energy_eV_per_atom": -1.353, "energy_above_hull_meV_per_atom": 47, "cohesive_energy_eV_per_atom": 2.66, "band_gap_eV": 3.2, "gap_is_direct": false, "least_direct_gap_eV": 3.41, "density_g_per_cm3": 4.9, "volume_Å3_per_atom": 30.62, "magnetic_order": "none", "formation_energy_with_spin_orbit_eV_per_atom": -1.327, "band_gap_with_spin_orbit_eV": 3.2, "least_direct_gap_with_spin_orbit_eV": 3.39, "dimensions_of_bonding": 3, "is_polar": false, "nearest_neighbours_Å": {"Hg–Cl": 2.43, "Tl–Cl": 3.08, "Rb–Cl": 3.28}, "neighbours": {"Rb": "8 Cl at 3.28 to 3.67 Å [1 more Cl at 4.27 Å]", "Tl": "6 Cl at 3.08 to 3.58 Å and 1 Hg at 3.47 Å [2 more Cl at 3.81 Å]", "Hg": "4 Cl (1 at 2.43, 1 at 2.44 and 2 at 2.61 Å) and 1 Tl at 3.47 Å [HgCl₄, with angles of 88, 102, 106 and 140°]", "Cl1": "1 Hg at 2.44 Å, 3 Rb (1 at 3.31 and 2 at 3.67 Å) and 1 Tl at 3.58 Å", "Cl2": "1 Hg at 2.43 Å, 1 Rb at 3.28 Å and 1 Tl at 3.41 Å", "Cl3": "1 Hg at 2.61 Å, 2 Tl at 3.08 and 3.14 Å and 2 Rb at 3.32 and 3.33 Å"}, "lowest_mixture_of_other_formulas": [{"formula": "RbHgCl3", "space_group": "Pnma", "share_of_atoms": 0.714, "formation_energy_eV_per_atom": -1.474, "structure_is_by_analogy": true}, {"formula": "TlCl", "space_group": "Pm-3m", "share_of_atoms": 0.286, "formation_energy_eV_per_atom": -1.214, "structure_is_from": "the Materials Project"}], "energy_above_that_mixture_meV_per_atom": 47}, "notes_on_the_results": {"notes": ["DFT reaches this structure both by itself and after a learned potential has taken the relaxation's first steps. No distortion of lower symmetry was looked for, except any that an order of spins or orbitals brings, so the crystal may be unstable against one.", "The crystal's relaxation moved far from the starting structure.", "Through its 6 Cl, Tl shares edges with 2 Tl and 2 Hg, and corners with 2 Hg. Through its 4 Cl, Hg shares edges with 2 Tl, and corners with 2 Tl. That count leaves out Rb.", "No moments survive from a start with parallel spins.", "The band gap is indirect, from a point near k = (0.03, 0.44, −0.5) to a point near k = (0.19, 0, −0.02). The least direct gap lies at a point near k = (0.24, 0.09, 0). Here k is in the reciprocal axes of the conventional cell."], "on_the_method": {"known_error": "On compounds with a large volume per atom in our tests, it missed measured formation enthalpies by 0.06 eV per atom and volumes by 1.7% on average. Its competing phases and elements may have used any of our builds. Put on one zero, their energies agreed within 0.13 meV per atom in nine of ten, but about one magnetic run in fifty ended in another state."}}, "run_times": {"relaxation_and_ground_state": ["The learned potential PET-MAD, first guess at the structure, which DFT may not use (14 atoms): 7 s on 4 vCPUs (AMD EPYC).", "Our DFT code, r²SCAN+rVV10 single point, 2 runs (14 atoms): 11 s (18 k-points) and 22 s (24 k-points, spin-polarised) on 4 vCPUs (Intel Xeon).", "Our DFT code, r²SCAN+rVV10 single point (14 atoms, 3×3×3 k-mesh, spin-polarised): 11 s on 16 vCPUs (Intel Xeon).", "Our DFT code, r²SCAN+rVV10 relaxation, 4 runs (14 atoms): from 4 s (18 k-points, 2 steps) to 53 s (96 k-points, 2 steps) on 16 vCPUs (Intel Xeon), summing to 90 s.", "Our DFT code, r²SCAN+rVV10 single point with band energies, 3 runs (14 atoms, 24 k-points): from 9 s (bands at 40 k-points) to 15 s (bands at 75 k-points) on 16 vCPUs (Intel Xeon), summing to 36 s.", "Our DFT code, r²SCAN+rVV10+SOC single point with band energies (14 atoms, 18 k-points, bands at 16 k-points): 15 s on 16 vCPUs (Intel Xeon).", "Together these used 43 vCPU-minutes."]}}